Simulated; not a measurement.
{"formula": "La4RuCd", "space_group": "F-43m", "property": "Raman spectrum", "method": {"name": "harmonic modes at Γ, from force constants by perturbation theory in r²SCAN", "program": "The DFT code, with our own scripts for the modes and their symmetries", "known_error": "In our tests on 8 metals, half of 23 measured Raman lines were met within 2.1%, but three were 13 to 15% off; none of those crystals had an imaginary mode at Γ."}, "notes": ["The lines' areas aren't calculated.", "The k-points can move a metal's low modes far: in our tests a denser mesh raised one by half in one metal, and made a large imaginary one real in another."], "caution": "Some of these results are doubtful; see the notes after them.", "structure": {"cell": {"a": 14.21}, "sites": [["La", "16e", 0.0961, 0.0961, 0.0961], ["La", "24f", 0.3088, 0, 0], ["La", "24g", 0.5613, 0.25, 0.25], ["Ru", "16e", 0.886, 0.886, 0.886], ["Cd", "16e", 0.3276, 0.3276, 0.3276]], "relaxed_in": "r²SCAN", "starting_structure": "a calculated one from the Materials Project"}, "values": {"lines_allowed_by_symmetry": 21, "strongest_line_cm-1": null, "strongest_line_percent_of_area": null, "strongest_line_efficiency_1e-9_per_cm_per_sr": null, "total_efficiency_1e-9_per_cm_per_sr": null, "lines": [{"frequency_cm-1": 42, "symmetry": "E", "kinetic_energy_and_motion": "La 97%"}, {"frequency_cm-1": 46, "symmetry": "T2", "kinetic_energy_and_motion": "La 55%, Ru 40%"}, {"frequency_cm-1": 56, "symmetry": "T2", "kinetic_energy_and_motion": "La 66%, Cd 27%"}, {"frequency_cm-1": 57, "symmetry": "E", "kinetic_energy_and_motion": "Ru 75%"}, {"frequency_cm-1": 66, "symmetry": "E", "kinetic_energy_and_motion": "La 76%, Ru 15%"}, {"frequency_cm-1": 69, "symmetry": "T2", "kinetic_energy_and_motion": "La 91%"}, {"frequency_cm-1": 73, "symmetry": "T2", "kinetic_energy_and_motion": "Cd 36%, La 34%, Ru 30%"}, {"frequency_cm-1": 81, "symmetry": "T2", "kinetic_energy_and_motion": "La 59%, Ru 21%, Cd 21%"}, {"frequency_cm-1": 87, "symmetry": "E", "kinetic_energy_and_motion": "Cd 80%, La 16%"}, {"frequency_cm-1": 87, "symmetry": "A1", "kinetic_energy_and_motion": "La 89%"}, {"frequency_cm-1": 88, "symmetry": "T2", "kinetic_energy_and_motion": "La 60%, Ru 24%, Cd 16%"}, {"frequency_cm-1": 89, "symmetry": "T2", "kinetic_energy_and_motion": "La 50%, Ru 43%"}, {"frequency_cm-1": 91, "symmetry": "T2", "kinetic_energy_and_motion": "Cd 53%, La 45%"}, {"frequency_cm-1": 98, "symmetry": "A1", "kinetic_energy_and_motion": "La 76%, Cd 17%"}, {"frequency_cm-1": 105, "symmetry": "T2", "kinetic_energy_and_motion": "La 76%"}, {"frequency_cm-1": 107, "symmetry": "E", "kinetic_energy_and_motion": "La 96%"}, {"frequency_cm-1": 110, "symmetry": "A1", "kinetic_energy_and_motion": "Cd 78%"}, {"frequency_cm-1": 110, "symmetry": "T2", "kinetic_energy_and_motion": "La 94%"}, {"frequency_cm-1": 116, "symmetry": "A1", "kinetic_energy_and_motion": "La 75%, Ru 23%"}, {"frequency_cm-1": 124, "symmetry": "A1", "kinetic_energy_and_motion": "Ru 49%, La 48%"}, {"frequency_cm-1": 132, "symmetry": "T2", "kinetic_energy_and_motion": "La 97%"}], "optical_modes_by_where_symmetry_allows_them": {"Raman": "5A1 + 5E", "Raman and infrared": "11T2", "neither Raman nor infrared": "7T1"}}, "ground_state": {"method": "r²SCAN", "program": "dft", "energy_above_hull_meV_per_atom": 0, "magnetic_order": "none"}, "notes_on_the_results": {"notes": ["In r²SCAN the crystal has no gap, so any laser would be in resonance.", "An imaginary frequency means that in r²SCAN the crystal would distort along that vibration. Moving the atoms along the vibration at 30i cm⁻¹ would lower the space group to I-4, R3 or Cm, or further, depending on how its components are combined.", "An imaginary mode, T1 at 30i cm⁻¹, isn't Raman-active, and so isn't among the lines.", "Its harmonic spectrum, by frozen waves, has a mode of 27i cm⁻¹ at Γ, so the crystal may distort at 0 K, and all of this is for the undistorted structure."]}, "run_times": {"this_property": ["r²SCAN DFPT Γ-point phonons with their ground state (24 atoms, 5×5×5 k-mesh): 2.3 h on 16 vCPUs (Intel Xeon)."]}}